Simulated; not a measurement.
{"formula": "HfTa5B4", "space_group": "P4/m", "property": "electric field gradients and quadrupole couplings", "method": {"name": "r²SCAN", "program": "dft", "known_error": "In our tests on 74 crystals, 83 quadrupole couplings of various elements lay typically 10% from the measured ones, and within 25% four times in five, though small ones can be far off."}, "notes": ["The gradients are for atoms at rest. Vzz is the tensor's principal value of largest size. A coupling is the size of eQVzz/h, for the isotope's tabulated quadrupole moment Q (Stone, IAEA, INDC(NDS)-0833, 2021). A site's number counts its element's sites in the structure's order.", "Spin–orbit coupling is left out, which can move the gradients at and beside Hf and Ta. In our tests it moved some heavy elements' by next to nothing, and Bi's in Bi₂Se₃ by over half."], "caution": "Some of these results are doubtful; see the notes after them.", "structure": {"cell": {"a": 6.234, "c": 3.298}, "sites": [["Hf", "1a", 0, 0, 0], ["Ta", "1c", 0.5, 0.5, 0], ["Ta", "4k", 0.179, 0.3272, 0.5], ["B", "4j", 0.107, 0.6057, 0]], "relaxed_in": "r²SCAN", "starting_structure": "a calculated one from the Alexandria database"}, "values": {"sites": {"Hf": {"Vzz_1e21_V_per_m2": 7.18, "asymmetry": 0.0, "isotope": "177Hf", "quadrupole_coupling_size_MHz": 585, "highest_NQR_line_MHz": 125}, "Ta1": {"Vzz_1e21_V_per_m2": 2.27, "asymmetry": 0.0, "isotope": "181Ta", "quadrupole_coupling_size_MHz": 174, "highest_NQR_line_MHz": 37.3}, "Ta2": {"Vzz_1e21_V_per_m2": -1.5, "asymmetry": 0.03, "isotope": "181Ta", "quadrupole_coupling_size_MHz": 115, "highest_NQR_line_MHz": 24.7}, "B": {"Vzz_1e21_V_per_m2": 0.19, "asymmetry": 0.94, "Vzz_axis": "at right angles to c (towards a neighbouring B)", "isotope": "11B", "quadrupole_coupling_size_MHz": 0.19, "highest_NQR_line_MHz": 0.108}}}, "ground_state": {"method": "r²SCAN", "program": "dft", "energy_above_hull_meV_per_atom": 67, "magnetic_order": "none"}, "notes_on_the_results": {"notes": ["By Löwdin's projections, B's p orbital along the axis of Vzz holds 0.87 electrons, and the two across it 0.93 each on average. These counts move charge from anions to cations, so they compare only between sites with like neighbours, and to about 0.03 electron. In our tests an imbalance of under 0.2 electron followed the gradient poorly.", "At Hf, Ta1 and Ta2, a coarser mesh of k-points may change the gradient by up to a quarter, or by 0.04 × 10²¹ V/m² where it is small.", "Where the asymmetry is near 1, Vzz's sign and axis say little."]}, "run_times": {"this_property": ["r²SCAN single point with electric field gradients, 2 runs (10 atoms): 13 s (3,136 k-points) and 17 s (1,400 k-points) on 16 vCPUs.", "r²SCAN single point (10 atoms, 640 k-points): 29 s on 4 vCPUs (Intel Xeon).", "Together these used 9.9 vCPU-minutes."]}}